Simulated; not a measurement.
{"formula": "Ba2NiRhBi4", "space_group": "Amm2", "property": "relaxed structure and formation energy", "method": {"name": "r²SCAN+rVV10", "program": "dft"}, "notes": ["A learned potential took the relaxation's first steps, and DFT finished it. No distortion of lower symmetry was looked for, except any that an order of spins or orbitals brings, so the crystal may be unstable against one.", "The values with spin–orbit coupling rest on a further run, with no atom moved. All the others leave it out. In our tests on four compounds of Pb, formation energies lay 0.12 eV per atom below measured enthalpies on average without the coupling, and 0.03 below with it.", "The hull is built from a list of measured and predicted phases of these elements, in the same method. Most of those were relaxed by a learned potential and then loosely by DFT, which in a few left the potential's cell as it was.", "In our tests the cohesive energies of 22 transition metals missed by 0.4 eV per atom on average, and a compound carries its elements' errors in proportion.", "Without spin–orbit coupling, which lowers free atoms of Tl, Pb, Bi and Po, the cohesive energy is too high.", "The states at the Fermi level are averaged over about 0.1 eV.", "A label such as Ba1 counts that element's sites, in the structure's order.", "Our list of phases has no other structure of this formula, so none was compared."], "values": {"formation_energy_eV_per_atom": -0.625, "energy_above_hull_meV_per_atom": 26, "cohesive_energy_eV_per_atom": 3.8, "band_gap_eV": 0.0, "states_at_fermi_level_per_eV_per_atom": 0.4, "unenhanced_sommerfeld_coefficient_mJ_per_K2_per_mol_of_atoms": 0.95, "density_g_per_cm3": 9.11, "volume_Å3_per_atom": 28.99, "magnetic_order": "none", "formation_energy_with_spin_orbit_eV_per_atom": -0.603, "band_gap_with_spin_orbit_eV": 0.0, "states_at_fermi_level_with_spin_orbit_per_eV_per_atom": 0.43, "dimensions_of_bonding": 3, "is_polar": true, "nearest_neighbours_Å": {"Ni–Bi": 2.57, "Rh–Bi": 2.66, "Ba–Bi": 3.62}, "neighbours": {"Ba1": "10 Bi (6 at 3.68, 2 at 3.72 and 2 at 3.89 Å), 1 Ni at 3.81 Å and 4 Rh at 3.85 Å", "Ba2": "10 Bi at 3.62 to 3.82 Å, 1 Rh at 3.82 Å and 4 Ni at 3.85 Å", "Ni": "5 Bi (1 at 2.57 and 4 at 2.71 Å) and 5 Ba (1 at 3.81 and 4 at 3.85 Å)", "Rh": "5 Bi (1 at 2.66 and 4 at 2.74 Å) and 5 Ba (1 at 3.82 and 4 at 3.85 Å)", "Bi1 and Bi4": "2 Ni at 2.71 Å, 2 Rh at 2.74 Å, 4 Bi at 3.51 Å and 4 Ba at 3.62 to 3.72 Å", "Bi2": "1 Ni at 2.57 Å, 2 Bi at 3.15 Å and 6 Ba (4 at 3.65 and 2 at 3.89 Å)", "Bi3": "1 Rh at 2.66 Å, 2 Bi at 3.15 Å and 6 Ba (4 at 3.68 and 2 at 3.82 Å)"}, "lowest_mixture_of_other_formulas": [{"formula": "Ba2Bi3", "space_group": "Immm", "share_of_atoms": 0.417, "formation_energy_eV_per_atom": -0.952, "structure_is_from": "the Materials Project"}, {"formula": "BaRhBi2", "space_group": "Cmcm", "share_of_atoms": 0.333, "formation_energy_eV_per_atom": -0.675, "structure_is_from": "Alexandria"}, {"formula": "RhBi2", "space_group": "P2_1/c", "share_of_atoms": 0.125, "formation_energy_eV_per_atom": -0.232, "structure_is_from": "the Materials Project"}, {"formula": "Ni", "share_of_atoms": 0.125}], "energy_above_that_mixture_meV_per_atom": 26}, "structure": {"cell": {"a": 4.988, "b": 4.949, "c": 18.788}, "sites": [["Ba", "2a", 0, 0, 0], ["Ba", "2b", 0.5, 0, 0.2129], ["Ni", "2a", 0, 0, 0.7971], ["Rh", "2b", 0.5, 0, 0.4162], ["Bi", "2a", 0, 0, 0.3553], ["Bi", "2a", 0, 0, 0.66], ["Bi", "2b", 0.5, 0, 0.5577], ["Bi", "2b", 0.5, 0, 0.8534]], "relaxed_in": "r²SCAN+rVV10", "before_relaxation": {"source": "a calculated one from the Open Quantum Materials Database", "space_group": "Amm2", "cell": {"a": 5.04, "b": 4.999, "c": 19.099}, "sites": [["Ba", "2a", 0, 0, 0], ["Ba", "2b", 0.5, 0, 0.2136], ["Ni", "2a", 0, 0, 0.796], ["Rh", "2b", 0.5, 0, 0.4171], ["Bi", "2a", 0, 0, 0.3555], ["Bi", "2a", 0, 0, 0.6597], ["Bi", "2b", 0.5, 0, 0.5579], ["Bi", "2b", 0.5, 0, 0.8539]]}}, "notes_on_the_results": {"notes": ["The formation energy is relative to bcc Ba, ferromagnetic fcc Ni, fcc Rh and rhombohedral Bi.", "No lower state came from starting with parallel or opposed spins."], "on_the_method": {"known_error": "On compounds with a large volume per atom in our tests, it missed measured formation enthalpies by 0.06 eV per atom and volumes by 1.7% on average. Its competing phases and elements may have used any of our builds. Put on one zero, their energies agreed within 0.13 meV per atom in nine of ten, but about one magnetic run in fifty ended in another state."}}, "run_times": {"relaxation_and_ground_state": ["The learned potential PET-OMat, first guess at the structure, which DFT may not use (8 atoms): 8 s on 4 vCPUs (AMD EPYC).", "r²SCAN+rVV10 single point, 5 runs (8 atoms): from 17 s (189 k-points, light settings) to 21 s (48 k-points, spin-polarised) on 4 vCPUs (AMD EPYC), summing to 92 s.", "r²SCAN+rVV10 single point, 7 runs: from 8 s (8 atoms, 189 k-points, spin-polarised, light settings) to 28 s (16 atoms, 100 k-points, spin-polarised, light settings) on 16 vCPUs (AMD EPYC), summing to 2.2 min.", "r²SCAN+rVV10 relaxation (8 atoms, 160 k-points, 5 steps): 14 s on 16 vCPUs (AMD EPYC).", "r²SCAN+rVV10 single point with band energies (8 atoms, 216 k-points, bands at 202 k-points): 19 s on 16 vCPUs (AMD EPYC).", "r²SCAN+rVV10 single point with density of states (8 atoms, 72 k-points, 576-point k-mesh for the density of states): 13 s on 16 vCPUs (AMD EPYC).", "r²SCAN+rVV10+SOC single point with density of states (8 atoms, 72 k-points, 576-point k-mesh for the density of states): 42 s on 16 vCPUs (AMD EPYC).", "Together these used 65 vCPU-minutes."]}}